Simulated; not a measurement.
{"step": "Mo(PF3)2* → Mo(PF3)* + PF3*", "face": "tetragonal MoSi₂(112)", "about": "Part of a network of reactions for the thermal atomic layer deposition of MoSi2 on itself. The slab was cut from the crystal at rev-vdW-DF2's lattice (a = 3.215, c = 7.867 Å), and is 8.3 Å thick, with its lowest 57% of atoms held and Si outermost. In rev-vdW-DF2 it had the lowest surface energy of 19 endings of 9 low-index faces that aren't polar, each in its smallest cell, at chemical potentials midway between those of the film's equilibria with its two neighbouring solids. In rev-vdW-DF2's tests of this slab with Cl, CO and an adatom, a finer k-mesh than the energies' moved an energy of adsorption by up to 0.02 eV (1.8%), a wider cell (where the site was the same) by 0.03 eV (2.3%), and more held layers by 0.09 eV (7.4%), where the percentages are of those energies' mean size. Its outer atoms shift off their symmetric places, in patterns that lie within 0.02 eV a cell of one another. The film is taken to be this form of the crystal, though it may grow in another, or be amorphous.", "method": "Plane-wave PAW DFT in our DFT code. rev-vdW-DF2 made the structures and vibrations, from starts that learned potentials proposed, and r²SCAN+rVV10, optB88-vdW and RPBE are single points on those structures. optB88-vdW is close kin to rev-vdW-DF2, so their agreement shows little, and RPBE has no dispersion, so it binds large fragments too weakly. A star marks what is adsorbed. Each fragment is alone in its cell on a clean face, where a film that grows is crowded and rough. Energies are electronic, with no zero-point energy unless they say so. The slab is Mo24Si60, with its lowest 48 atoms held, in a cell of 1.24 nm² by 25 Å, with a dipole correction. Its k-mesh is 2×2 shifted for structures and 3×3 for energies, which are extrapolated from a Gaussian smearing of 0.2 eV. Each energy had a search for lower electronic states. rev-vdW-DF2's also tested for a magnet, and the other methods have spin only where it found one. Wavenumbers are with the slab held still, so by the reduced mass the stretch of a bond to one of its atoms is too low, by up to about half where that atom is much the lighter. Reactants and products are each at their lowest found, and apart, from runs that aren't among those timed here. Atoms count as bonded within 1.22 times the sum of their covalent radii plus 0.1 Å, and hollows of different stacking aren't told apart.", "search": "The learned potential PET-MAD began 18 scans and 40 guesses with the bonds half made, and refined the lowest, which it also tried at 24 other places. Another learned potential climbed from 32 copies of the lowest tops. DFT tried 4 of the lowest paths, and a lower one may exist. Moves between sites and conformers are taken to be faster than the step. One calculator jumped between all these structures, which is the likely cause of any warning on its trajectory's energy.", "known_errors": ["Against 15 barriers of small molecules on Ru, Rh, Ir and NiAl, derived from measurements (three are those of functionals that match molecular beams, one of them RPBE), the mean absolute error was 0.41 eV (46% of the mean size) in rev-vdW-DF2, 0.50 (55%) in r²SCAN+rVV10, 0.35 (39%) in optB88-vdW and 0.16 (18%) in RPBE. On average rev-vdW-DF2 put the 7 from the gas 0.56 eV (77%) too low, the 5 splittings on the surface 0.29 eV (31%) too low and the 3 recombinations 0.28 eV (22%) too high. In rev-vdW-DF2, 29 differences between them of over 0.2 eV (0.87 on average) were 58% off, and 86% had the right sign. So rev-vdW-DF2 missed our pass mark (0.2 eV and 25%, with differences under 50% off and 85% right in sign). RPBE met it. Trends between faces are barely tested. No measured case had a halogen, a precursor or a large ligand, or was on Mo or a silicide.", "In all 26 whole reactions that were checked against tabulated enthalpies (of metal halides, carbonyls and RuO₄), all four methods put the way from the gaseous precursor to the film too far uphill, by a mean 1.6 to 1.9 eV a molecule (47% to 57% of the mean size). Their spread doesn't show this error, and how it's shared among the steps is unknown.", "A random 162 steps were searched again on PET-MAD alone, about three times as hard and from another seed. In rev-vdW-DF2 its top was over 0.1 eV lower (about 14% of a typical barrier) in 24, and that much higher in 11. Only 10 of the lower ones were converged saddles that lead to the products, and those were at most 0.5 eV lower.", "As a test of the program alone, VASP made r²SCAN+rVV10 single points on the same structures for 1099 steps of smaller fragments without spin. Its barriers differed from our DFT code's by a mean 0.004 eV (0.6% of their mean size), and by at most 0.03."], "outcome": "The top is a saddle that was converged on DFT's forces, with a negative curvature along its mode. DFT relaxations from its two sides gave the structures before and after it. Those could stop at 0.05 eV/Å, so either may be a shelf and no true minimum.", "top_above_the_reactants_eV": {"rev-vdW-DF2": 1.4, "r²SCAN+rVV10": 1.6, "optB88-vdW": 1.37, "RPBE": 1.23, "range": "0.37 eV, 26% of their mean size (0.23 eV without RPBE)"}, "reaction_energy_eV": {"rev-vdW-DF2": 1.3, "r²SCAN+rVV10": 1.39, "optB88-vdW": 1.31, "RPBE": 1.33, "range": "0.09 eV, 7% of their mean size (0.09 eV without RPBE)", "signs": "agree"}, "rates": {"about": "By transition-state theory, at kT/h over the highest in free energy of the top and the two sides, with no tunnelling, diffusion or count of equivalent paths. Where two fragments meet, a constant is per site, and is to be multiplied by both coverages. The adsorbate's atoms vibrate harmonically on a rigid slab, with imaginary modes and those under 50 cm⁻¹ raised to that, which understates the entropy of what is loosely bound.", "°C": [200, 300, 400], "forward": {"rev-vdW-DF2_zero_point_change_to_the_top_eV": -0.05, "rev-vdW-DF2_prefactor_over_the_top_at_300_°C_per_s": "8.1e+13", "log10_rate_constant_per_s": {"rev-vdW-DF2": [-0.6, 1.8, 3.6], "r²SCAN+rVV10": [-2.6, 0.3, 2.4], "optB88-vdW": [-0.8, 1.7, 3.5], "RPBE": [-0.9, 1.6, 3.4], "range": [2.0, 1.5, 1.2], "range_without_RPBE": [2.0, 1.5, 1.2]}}, "backward": {"rev-vdW-DF2_zero_point_change_to_the_top_eV": -0.04, "rev-vdW-DF2_prefactor_over_the_top_at_300_°C_per_s": "6.2e+13", "log10_rate_constant_per_s": {"rev-vdW-DF2": [13.0, 13.1, 13.1], "r²SCAN+rVV10": [11.9, 12.3, 12.6], "optB88-vdW": [13.0, 13.1, 13.1], "RPBE": [13.0, 13.1, 13.1], "range": [1.1, 0.8, 0.5], "range_without_RPBE": [1.1, 0.8, 0.5]}}}, "in_rev-vdW-DF2": {"apart": {"Mo(PF3)2*": "Mo to 2 Mo and 5 Si", "Mo(PF3)*": "Mo to 2 Mo and 5 Si", "PF3*": "P to 1 Mo and 1 Si"}, "along_the_path": {"before": {"eV_against_the_top_on_the_structures_mesh": -1.38, "parting_Mo1–P3_Å": 2.35, "bonded": "Mo to 2 Mo and 5 Si"}, "top": {"eV_against_the_top_on_the_structures_mesh": 0.0, "parting_Mo1–P3_Å": 3.56, "bonded": "Mo to 2 Mo and 5 Si; P to 1 Si"}, "after": {"eV_against_the_top_on_the_structures_mesh": -0.07, "parting_Mo1–P3_Å": 4.19, "bonded": "Mo to 2 Mo and 5 Si; P to 1 Si"}}, "at_the_top": {"bonds_to_the_slab_Å": {"Mo1–Si(s)": [2.46, 2.46, 2.54, 2.58, 2.58], "Mo1–Mo(s)": [3.25, 3.27], "P3–Si(s)": [2.65]}, "own_bonds_Å": {"F2–P3": 1.62, "P3–F4": 1.59, "P3–F5": 1.59, "Mo1–P7": 2.38, "F6–P7": 1.59, "P7–F8": 1.58, "P7–F9": 1.58}, "bader_charge_e": -0.11, "bader_charges_e": {"Mo1": 0.23, "F2": -0.8, "P3": 2.22, "F4": -0.79, "F5": -0.78, "F6": -0.79, "P7": 2.21, "F8": -0.79, "F9": -0.81}, "work_function_eV": {"clean": 4.58, "with_it": 5.01}, "d_band_centre_of_the_bonded_atoms_when_clean_eV": -0.28, "largest_move_of_a_slab_atom_Å": 0.37, "wavenumbers_cm-1": "42i 22 22 24 29 39 43 56 99 115 151 159 186 227 255 304 319 341 348 435 474 687 776 798 801 804 816", "structure_Å": "Mo1 0.00 0.00 0.79; F2 1.49 1.15 3.16; P3 2.94 1.18 2.42; F4 3.28 2.68 2.80; F5 3.75 0.45 3.56; F6 0.11 -1.86 3.71; P7 -0.87 -1.10 2.72; F8 -1.62 -0.24 3.82; F9 -1.95 -2.25 2.57; Si(s) 0.08 0.07 -1.78; Mo(s) 2.50 -0.71 -1.18; Mo(s) -0.70 2.50 -1.16; Si(s) -1.53 -1.55 -0.51; Si(s) 1.63 1.63 -0.37; Si(s) 0.84 -2.21 0.10; Si(s) -2.21 0.83 0.11; Si(s) 4.05 1.02 0.01"}}, "notes": ["In RPBE the top lies below the reactants or the products, so the barrier is only the rise to the higher of those."], "run_times": ["a search for a fragment's poses with the learned potential PET-MAD (93 atoms): 1,085 s on 16 vCPUs (AMD EPYC).", "a search for a step's saddles with the learned potential PET-MAD (93 atoms): 1,285 s on 16 vCPUs (AMD EPYC).", "rev-vdW-DF2 search for a saddle and its ends in our DFT code, with the learned potential PET-MAD choosing the steps, 2 runs (93 atoms): 261 to 3,028 s each on 16 vCPUs (AMD EPYC).", "rev-vdW-DF2 relaxation of a slab in our DFT code (84 atoms): 23 s on 16 vCPUs (AMD EPYC).", "rev-vdW-DF2 single point on a slab in our DFT code, with a search for lower electronic states, 3 runs (84 to 93 atoms): 16 to 394 s each on 16 vCPUs (AMD EPYC, Intel Xeon).", "r²SCAN+rVV10 single point on a slab in our DFT code, with a search for lower electronic states, 2 runs (84 to 93 atoms): 92 to 165 s each on 16 vCPUs (AMD EPYC).", "optB88-vdW single point on a slab in our DFT code, with a search for lower electronic states, 2 runs (84 to 93 atoms): 29 to 52 s each on 16 vCPUs (AMD EPYC).", "RPBE single point on a slab in our DFT code, with a search for lower electronic states, 2 runs (84 to 93 atoms): 35 to 41 s each on 16 vCPUs (AMD EPYC).", "searches for saddles and their ends with a learned potential, and not DFT (93 atoms): 50 s on one shared H100.", "rev-vdW-DF2 force constants of an adsorbate by finite differences in our DFT code, 2 runs (93 atoms): 446 to 502 s each on 16 vCPUs (AMD EPYC)."]}